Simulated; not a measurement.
{"formula": "TlHgUCl6", "space_group": "P-31c", "property": "orbital make-up of the electronic states", "method": {"name": "r²SCAN+rVV10, with Löwdin's projections of the states", "program": "our DFT code", "known_error": "In our tests on 61 crystals, our DFT code and VASP agreed within 0.05 eV on a centre and 1 point on a share nine times in ten, but another choice of orbitals often changes a share by 10 to 60% of itself, and typically moves a centre by 0.1 eV, or by 0.3 for an early metal's d and 0.7 for a metal's p."}, "notes": ["Our DFT code projects the states on free atoms' orbitals, made orthogonal by Löwdin's method, and our own script averages over energy, so counts and shares are approximate.", "A shell's centre is the mean energy of the middle 80% of its filled states, over all its element's atoms, and its marks are the means around their 10% and 90% points. Its count includes its share of the bonds, so a formally empty shell has one too.", "Energies are from the valence-band top, and states are counted down to −12 eV, or −17 for Tl 6s, Tl 6p, Hg 5d, U 6d and Cl 3p. A shell may have gaps between its marks, so its centre is a mean and needn't be a level. Weight in a distant band can pull a mark far out, and the centre too.", "In reality the 5f states of U are much changed by spin–orbit coupling and by correlation, which are left out, so their figures are only a rough guide.", "The shares of the highest filled and the lowest empty state are means over any states that are degenerate with them. Those within 0.3 eV can differ, since a flatter band nearby can outweigh that state.", "The d shell of U is wide enough to take in part of the neighbours' states, so its weight in the filled states can be too high.", "These states are calculated without spin–orbit coupling, which would split Hg 5d and Tl 6p.", "The remaining notes are on the crystal's structure and ground state.", "A partly filled 5f shell has several states in r²SCAN, and a calculation can end in one that is up to 0.1 eV per atom above the lowest, with another gap and another ranking of the magnetic orders. In our tests against measurement, r²SCAN bound uranium's fluorides and chlorides too strongly, by 0.06 to 0.24 eV per atom, and most at its highest valences.", "The ground state's moments on uranium are the spins alone, without the orbital moments that spin–orbit coupling brings. The real moments on uranium, and their order, may be quite different, or they may vanish.", "r²SCAN puts the filled 5f levels of uranium too high and the empty ones too low, so the real gap may be much wider than r²SCAN's, as it was by 1.5 to 2 eV in our tests of three dioxides.", "With spin–orbit coupling a gap in r²SCAN+rVV10 is usually too narrow, so it needn't be nearer the real one than the gap without.", "r²SCAN+rVV10 can choose the wrong magnetic order, or give one to a crystal that really has none."], "caution": "Some of these results are doubtful; see the notes after them.", "values": {"filled_shells": {"Tl 6s": {"electrons_per_atom": 2.0, "centre_eV": -4.32, "lower_mark_eV": -5.5, "upper_mark_eV": -2.2}, "Tl 6p": {"electrons_per_atom": 0.6, "centre_eV": null, "lower_mark_eV": null, "upper_mark_eV": -2.8}, "Hg 5d": {"electrons_per_atom": 10.0, "centre_eV": -4.29, "lower_mark_eV": -4.6, "upper_mark_eV": -3.8}, "U 6d": {"electrons_per_atom": 2.4, "centre_eV": null, "lower_mark_eV": null, "upper_mark_eV": -3.2}, "U 5f": {"electrons_per_atom": 2.7, "centre_eV": -1.99, "lower_mark_eV": -3.4, "upper_mark_eV": -0.6}, "Cl 3p": {"electrons_per_atom": 5.2, "centre_eV": -3.25, "lower_mark_eV": -4.5, "upper_mark_eV": -2.3}}, "shares_within_0.3_eV_of_the_valence_band_top_percent": {"Cl 3p": 11, "U 5f": 11, "U 6d": 2, "Tl 6p": 1, "the rest": 76}, "shares_within_0.3_eV_of_the_conduction_band_bottom_percent": {"U 5f": 83, "Cl 3p": 14, "the rest": 3}, "shares_of_the_highest_filled_state_percent": {"U 5f": 17, "Cl 3p": 15, "Tl 6p": 2, "the rest": 66}, "shares_of_the_lowest_empty_state_percent": {"U 5f": 77, "Cl 3p": 20, "the rest": 3}}, "structure": {"cell": {"a": 7.901, "c": 11.397}, "sites": [["Tl", "2c", "1/3", "2/3", 0.25], ["Hg", "2b", 0, 0, 0], ["U", "2d", "2/3", "1/3", 0.25], ["Cl", "12i", 0.0646, 0.4066, 0.6236]], "relaxed_in": "r²SCAN+rVV10", "starting_structure": "a calculated one from the Alexandria database"}, "ground_state": {"method": "r²SCAN+rVV10", "program": "our DFT code", "energy_above_hull_meV_per_atom": 122, "magnetic_order": "antiferromagnetic"}, "notes_on_the_results": {"notes": ["Part of Tl 6p lies far down, among the s bands, which pull its lower mark down to −15.3 eV, and can pull its centre too, which comes out at −5.59 eV, so neither is given as a value.", "Part of U 6d lies far down, among the s bands, which pull its lower mark down to −15.6 eV, and can pull its centre too, which comes out at −6.38 eV, so neither is given as a value.", "The rest of the states lies in shells that aren't named, such as most elements' outer s, or in no orbital, as between the atoms. At the valence-band top it is so large that the named shells are a poor description. Most metals' empty p shells aren't projected on, so their neighbours' counts and shares take in part of that weight.", "The remaining notes are on the crystal's structure and ground state.", "The crystal's relaxation moved far from the starting structure.", "The crystal's strongest bonds, judged by their lengths, formed layers before its relaxation, and now form a three-dimensional network.", "The spins lie 7.3 Å or more apart and hardly couple, so they would be paramagnetic at all but the lowest temperatures.", "The ground state's band edges weren't searched for again with spin–orbit coupling, so its gap with that may be too wide."]}, "run_times": {"this_property": ["Our DFT code, r²SCAN+rVV10 single point with density of states (36 atoms, 36 k-points, 140-point k-mesh for the density of states, spin-polarised): 9.0 min on 16 vCPUs (Intel Xeon)."]}}